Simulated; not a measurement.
{"formula": "CuPtO4", "space_group": "P2_1/c", "property": "band gap", "method": {"name": "HSE06, without phonons or spin–orbit coupling", "program": "dft", "known_error": "In our tests on nine magnetic oxides of copper, HSE06's gap was always wider than the measured one, by 1.4 eV on average."}, "notes": ["The least direct gap is taken within one spin.", "HSE06's band edges were sought on its k-mesh, at points where the ground state's bands lie at or near their edges, and where its own levels pointed to a narrower gap. So a place that symmetry doesn't fix is usually taken from those bands, and is only rough.", "HSE06 with spin–orbit coupling isn't set up here for magnets.", "Spin–orbit coupling, which is left out, may change this gap.", "Coordinates of k are in the reciprocal axes of the conventional cell.", "The remaining notes are on the crystal's structure and ground state.", "Without a U, r²SCAN can turn an insulating oxide or halide with moments into a metal.", "r²SCAN can give a metal moments that are too large, or that the real one lacks, and can choose the wrong order."], "caution": "Some of these results are doubtful; see the notes after them.", "values": {"band_gap_eV": 0.16, "gap_type": "indirect", "valence_top_at": "near k = (0.43, 0.1, −0.32)", "conduction_bottom_at": "near k = (0.07, 0.06, −0.4)", "least_direct_gap_eV": 0.23, "least_direct_gap_at": "near k = (0.07, 0.07, −0.39)", "band_gap_with_spin_orbit_eV": null}, "structure": {"cell": {"a": 5.487, "b": 4.399, "c": 5.491, "beta": 112.27}, "sites": [["Cu", "2a", 0, 0, 0], ["Pt", "2d", 0.5, 0, 0.5], ["O", "4e", 0.1641, 0.2145, 0.3364], ["O", "4e", 0.3302, 0.728, 0.6682]], "relaxed_in": "r²SCAN", "starting_structure": "a calculated one from the Alexandria database"}, "ground_state": {"method": "r²SCAN", "program": "dft", "energy_above_hull_meV_per_atom": 80, "band_gap_eV": 0.0, "band_gap_with_spin_orbit_eV": 0.0, "magnetic_order": "ferrimagnetic"}, "notes_on_the_results": {"notes": ["Both edges belong to the minority spin.", "HSE06 can hold up moments and open a false gap in a compound of a 4d or 5d metal that is really a metal, as many ruthenates and molybdates are.", "The remaining notes are on the crystal's structure and ground state.", "In its magnetic order, a distortion shifts atoms by up to 0.01 Å, which is averaged out in the structure that is given."]}, "run_times": {"this_property": ["HSE06 single point with band energies, 6 runs (12 atoms, 120 k-points, spin-polarised): from 79 s (bands at 15 k-points) to 2.1 min (bands at 16 k-points) on 16 vCPUs (Intel Xeon), summing to 10 min.", "PBEsol+U single point, 6 runs (12 atoms, 24 k-points, spin-polarised): 5 to 15 s each on 4 vCPUs, summing to 57 s.", "PBEsol+U search for the lowest filling of the orbitals (12 atoms, 24 k-points, spin-polarised, light settings): 5 s on 4 vCPUs (AMD EPYC).", "Together these used 2.8 vCPU-hours."]}}